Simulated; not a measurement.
{"step": "Pt(CH3)3(Cp)* → Pt(CH3)3* + (Cp)*", "covered_by": "I*, 9 in the cell, or 5.7 a nm²", "abbreviations": {"Cp": "cyclopentadienyl, C5H5"}, "face": "PtSi(011)", "about": "Part of a network of reactions for the thermal atomic layer deposition of PtSi on itself. The slab was cut from the crystal at rev-vdW-DF2's lattice (a = 5.657, b = 3.626, c = 5.967 Å), and is 8.2 Å thick, with its lowest 50% of atoms held and Si outermost. In rev-vdW-DF2 it had the lowest surface energy of 37 endings of 9 low-index faces that aren't polar, each in its smallest cell, at chemical potentials midway between those of the film's equilibria with its two neighbouring solids. In rev-vdW-DF2's tests of this slab with Cl, CO and an adatom, a finer k-mesh than the energies' moved an energy of adsorption by up to 0.02 eV (1.4%), and more held layers by 0.11 eV (9.7%), where the percentages are of those energies' mean size.", "method": "Plane-wave PAW DFT in our DFT code. rev-vdW-DF2 made the structures and vibrations, from starts that learned potentials proposed, and r²SCAN+rVV10, optB88-vdW and RPBE are single points on those structures. optB88-vdW is close kin to rev-vdW-DF2, so their agreement shows little. RPBE has no dispersion, so it binds large fragments too weakly, to the slab and to each other. A star marks what is adsorbed. Energies are electronic, with no zero-point energy unless they say so. PET-MAD ran with D3 dispersion. The slab is Pt48Si48, with its lowest 48 atoms held, in a cell of 1.58 nm² by 27.5 Å, with a dipole correction. Its k-mesh is 2×2 shifted for structures and 2×2 shifted for energies, which are extrapolated from a Gaussian smearing of 0.2 eV. Each energy had a search for lower electronic states. rev-vdW-DF2's also tested for a magnet, and the other methods have spin only where it found one. In a bond or a structure the slab's atoms are marked (s) and the layer's (l), and z is from the slab's highest atom under the layer alone. Atoms count as bonded within 1.22 times the sum of their covalent radii plus 0.1 Å, and hollows of different stacking aren't told apart. Wavenumbers are with the slab held still, so by the reduced mass the stretch of a bond to one of its atoms is too low, by up to about half where that atom is much the lighter. The layer is held still too, so the stretch of a heavy atom's bond to one of its light atoms can be several times too low. The layer's copies are spectators, and whatever the equation names is added to them. Every structure has that same count, which stay whole on the slab but are arranged anew, and its energy is taken against the layer alone, as its own search arranged it, which needn't be the lowest way. What is added can squeeze the spectators into the rest of a small cell, which can cost more than on a wide face at this coverage. Only a metal atom that is added, bare or in a complex, may bond to spectators, and not if one of its ligands is their like. Any other bond to one counts as another species, and so as another step. Whether such a layer would form, or last at a process's temperature, isn't tested here. Each reactant and product is at its lowest found, in a cell of its own with the whole layer. But Pt(CH3)3(Cp)* was sought by landing the free molecule, so a lower form may lie behind a barrier. A path may pass through such a form, and the values still count from the given one.", "the_layer_alone_in_rev-vdW-DF2": {"copies_by_their_bonds": {"I to 1 Si": 8, "I to 2 Pt and 1 Si": 1}, "it_rebuilds_the_face": "It moves atoms of the slab by up to about 0.9 Å."}, "search": "The learned potential PET-MAD began 32 scans, tried tops in 80 further arrangements of the spectators, and refined the lowest. DFT tried 1 of its lowest paths, and a lower one may exist. Moves between sites, of the spectators too, are taken to be faster than the step.", "known_errors": ["Against 15 barriers of small molecules on Ru, Rh, Ir and NiAl, derived from measurements (three are those of functionals that match molecular beams, one of them RPBE), the mean absolute error was 0.41 eV (46% of the mean size) in rev-vdW-DF2, 0.50 (55%) in r²SCAN+rVV10, 0.35 (39%) in optB88-vdW and 0.16 (18%) in RPBE. On average rev-vdW-DF2 put the 7 from the gas 0.56 eV (77%) too low, the 5 splittings on the surface 0.29 eV (31%) too low and the 3 recombinations 0.28 eV (22%) too high. In rev-vdW-DF2, 29 differences between them of over 0.2 eV (0.87 on average) were 58% off, and 86% had the right sign. So rev-vdW-DF2 missed our pass mark (0.2 eV and 25%, with differences under 50% off and 85% right in sign). RPBE met it. Trends between faces are barely tested. No measured case had a halogen, a precursor or a large ligand, or was on Mo or a silicide.", "In all 26 whole reactions that were checked against tabulated enthalpies (of metal halides, carbonyls and RuO₄), all four methods put the way from the gaseous precursor to the film too far uphill, by a mean 1.6 to 1.9 eV a molecule (47% to 57% of the mean size). Their spread doesn't show this error, and how it's shared among the steps is unknown.", "That check is of clean faces. Among spectators only two values were checked, water's binding among O on Ru and CO's barrier to burning among O on Rh (with 0.44 of a layer, against the measured 0.5), and the mean absolute error was 0.18 eV (20% of the mean size) in rev-vdW-DF2, 0.33 (37%) in r²SCAN+rVV10, 0.18 (21%) in optB88-vdW and 0.27 (30%) in RPBE. These are too few for a pass.", "A lower arrangement may exist. A fragment that is no step's reactant has seldom had such a start.", "Of 161 random states and tops on covered faces, a search twice as long from another seed found one lower by over 0.1 eV for 29 (18%), by 1.12 eV at most, and only a higher one for 25. It found one for 1 of the 2 that had none.", "In 14 random cases with no spin in the narrower cells, VASP's r²SCAN+rVV10 gave the saddles' heights over their two ends within 0.008 eV of this program's on average (1.0% of their mean size), and 0.04 eV at worst."], "outcome": "The top is a saddle that was converged on DFT's forces, with a negative curvature along its mode. DFT relaxations from its two sides gave the structures before and after it. Those could stop at 0.05 eV/Å, so either may be a shelf and no true minimum.", "top_above_the_reactants_eV": {"covered": {"rev-vdW-DF2": 1.09, "r²SCAN+rVV10": 1.19, "optB88-vdW": 1.02, "RPBE": 2.25, "range": "1.23 eV, 89% of their mean size (0.17 eV without RPBE)"}}, "top_above_the_free_molecule_eV": {"covered": {"rev-vdW-DF2": 0.66, "r²SCAN+rVV10": 0.67, "optB88-vdW": 0.43, "RPBE": 2.5, "range": "2.07 eV, 194% of their mean size (0.24 eV without RPBE)", "signs": "agree"}}, "rates": {"about": "By transition-state theory, at kT/h over the highest in free energy of the top and the two sides, with no tunnelling, diffusion or count of equivalent paths. Where two fragments meet, a constant is per site, and is to be multiplied by both coverages. The adsorbate's atoms vibrate harmonically on a rigid slab, with imaginary modes and those under 50 cm⁻¹ raised to that, which understates the entropy of what is loosely bound. They leave out the layer's own vibrations and the entropy of its arrangements. The products apart have no energy here, so no rise to them is counted.", "°C": [200, 300, 400], "forward": {"rev-vdW-DF2_zero_point_change_to_the_top_eV": -0.01, "rev-vdW-DF2_prefactor_over_the_top_at_300_°C_per_s": "3.1e+11", "log10_rate_constant_per_s": {"rev-vdW-DF2": [0.1, 2.1, 3.5], "r²SCAN+rVV10": [-1.0, 1.2, 2.7], "optB88-vdW": [0.8, 2.6, 4.0], "RPBE": [-12.3, -8.2, -5.2], "range": [13.1, 10.8, 9.2], "range_without_RPBE": [1.8, 1.4, 1.3]}}, "from_the_gas": {"about": "Of an ideal gas that is trapped at every collision, and then either leaves or takes this step, on 15 sites a nm². It assumes a free way to where the path begins, which may be a ready hole in the layer, so the real chance may be orders of magnitude lower.", "collisions_per_site_and_s_at_10_Pa": [4600.0, 4200.0, 3900.0], "log10_chance_per_collision_if_the_way_in_is_free": {"rev-vdW-DF2": [-14.0, -12.6, -11.6], "r²SCAN+rVV10": [-14.1, -12.7, -11.7], "optB88-vdW": [-11.5, -10.6, -9.8], "RPBE": [-33.6, -28.8, -25.4], "range": [22.1, 18.2, 15.6], "range_without_RPBE": [2.6, 2.1, 1.9]}}}, "in_rev-vdW-DF2": {"apart": {"Pt(CH3)3(Cp)*": "it lies clear of the slab"}, "along_the_path": {"before": {"eV_against_the_top_on_the_structures_mesh": -0.53, "parting_Pt1–C16_Å": 2.48, "bonded": "C to 1 Si; Pt to a spectator's I (×2)"}, "top": {"eV_against_the_top_on_the_structures_mesh": 0.0, "parting_Pt1–C16_Å": 3.94, "bonded": "C to 1 Si; Pt to a spectator's I (×2)"}, "after": {"eV_against_the_top_on_the_structures_mesh": -0.75, "parting_Pt1–C16_Å": 5.01, "bonded": "C to 1 Si; Pt to a spectator's I (×3)"}}, "at_the_top": {"bonds_to_the_slab_Å": {"C18–Si(s)": [1.93]}, "own_bonds_Å": {"Pt1–C2": 2.05, "Pt1–C6": 2.05, "Pt1–C10": 2.06, "C14–C16": 1.36, "C16–C18": 1.49, "C18–C20": 1.49, "C14–C22": 1.45, "C20–C22": 1.36}, "bader_charge_e": -0.3, "bader_charges_e": {"Pt1": 0.33, "C2": -0.06, "C6": -0.05, "C10": -0.09, "C14": -0.04, "C16": -0.06, "C18": -0.65, "C20": -0.05, "C22": -0.04}, "work_function_eV": {"the_layer_alone": 4.97, "with_it": 4.27}, "wavenumbers_cm-1": "35i 55 63 68 71 100 104 133 140 143 148 155 163 206 232 245 261 268 526 536 543 557 613 694 729 796 801 816 824 838 847 865 870 899 906 945 970 977 1013 1068 1104 1137 1203 1211 1249 1264 1360 1394 1395 1399 1414 1418 1424 1452 1547 2850 2936 2944 2947 3025 3037 3047 3051 3053 3057 3093 3110 3134 3136", "to_the_nearest_spectators_Å": ["Pt1–I(l) 2.80", "Pt1–I(l) 2.83", "H21–I(l) 3.20"], "structure_Å": "Pt1 0.00 0.00 3.93; C2 0.16 -1.55 5.27; H3 -0.26 -1.26 6.23; H4 1.21 -1.86 5.39; H5 -0.43 -2.35 4.79; C6 1.54 0.76 5.05; H7 1.56 1.82 4.79; H8 1.37 0.62 6.12; H9 2.47 0.26 4.74; C10 -1.28 0.95 5.25; H11 -1.37 2.01 4.95; H12 -2.26 0.46 5.19; H13 -0.89 0.88 6.27; C14 -2.59 -3.30 3.59; H15 -3.12 -3.28 4.55; C16 -2.78 -2.43 2.57; H17 -3.49 -1.60 2.54; C18 -1.86 -2.80 1.46; H19 -1.09 -2.00 1.35; C20 -1.17 -4.03 1.95; H21 -0.41 -4.56 1.38; C22 -1.60 -4.30 3.21; H23 -1.26 -5.12 3.84; Si(s) -2.47 -2.77 -0.37; I(l) -1.81 0.96 2.02; I(l) 1.75 -1.55 2.34; I(l) 2.43 -5.87 2.07"}}, "notes": ["Pt(CH3)3(Cp)* is bound differently on the clean face (C to 1 Si), so the two faces' values are of unlike states.", "The clean face's top is no saddle.", "In RPBE the reactant lies above the free molecule at this structure, so barriers and rates from that state mean little there."], "doubts": ["Some of these results are doubtful; see the notes after them."], "notes_on_the_results": {"doubts": ["Pt(CH3)3(Cp)*, with the layer, moves an atom of the slab by about 0.87 Å, so it doesn't simply lie on the face as that was cut.", "The top, with the layer, moves an atom of the slab by about 0.77 Å, so it doesn't simply lie on the face as that was cut."]}, "run_times": ["a search for a fragment's layers with the learned potential PET-MAD (116 atoms): 3,617 s on 16 vCPUs (AMD EPYC).", "anneals by molecular dynamics, and relaxations with a learned potential, and not DFT (105 atoms): 71 s on one shared H100.", "relaxations with a learned potential, and not DFT (105 atoms): 2 s on one shared H100.", "rev-vdW-DF2 relaxation of a slab in our DFT code, 5 runs (105 atoms): 116 to 270 s each on 16 vCPUs (AMD EPYC).", "rev-vdW-DF2 single point on a slab in our DFT code, with a search for lower electronic states, 4 runs (105 to 128 atoms): 48 to 716 s each on 16 vCPUs (AMD EPYC, Intel Xeon).", "a search for a fragment's poses with the learned potential PET-MAD (119 atoms): 1,479 s on 16 vCPUs (Intel Xeon).", "a search for a step's saddles with the learned potential PET-MAD, 2 runs (119 to 128 atoms): 2,357 to 4,112 s each on 16 vCPUs (AMD EPYC, Intel Xeon).", "a search for a fragment's poses among spectators with the learned potential PET-MAD (128 atoms): 960 s on 16 vCPUs (Intel Xeon).", "rev-vdW-DF2 search for a saddle and its ends in our DFT code, with the learned potential PET-MAD choosing the steps (128 atoms): 1,580 s on 16 vCPUs (Intel Xeon).", "r²SCAN+rVV10 single point on a slab in our DFT code, with a search for lower electronic states, 2 runs (105 to 128 atoms): 158 to 626 s each on 16 vCPUs (AMD EPYC, Intel Xeon).", "optB88-vdW single point on a slab in our DFT code, with a search for lower electronic states, 2 runs (105 to 128 atoms): 52 to 69 s each on 16 vCPUs (AMD EPYC).", "RPBE single point on a slab in our DFT code, with a search for lower electronic states, 2 runs (105 to 128 atoms): 36 to 68 s each on 16 vCPUs (AMD EPYC, Intel Xeon).", "rev-vdW-DF2 force constants of an adsorbate by finite differences in our DFT code, 4 runs (128 atoms): 996 to 2,188 s each on 16 vCPUs (AMD EPYC, Intel Xeon)."]}